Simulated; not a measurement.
{"formula": "UCu2P2", "space_group": "P-3m1", "property": "altermagnetism and spin splitting", "method": {"name": "r²SCAN", "program": "dft", "known_error": "Its classing of a given order agreed with a second analysis for all 137 antiferromagnets in our tests, so it is as sure as the calculated order and structure."}, "notes": ["These values belong to the calculated collinear order, which may well not be the real one, and another order would have others.", "The values leave out spin–orbit coupling.", "The remaining notes are on the crystal's structure and ground state.", "A partly filled 5f shell has several states in r²SCAN, and a calculation can end in one that is up to 0.1 eV per atom above the lowest, with another gap and another ranking of the magnetic orders. In our tests, r²SCAN's volumes for metals with moments on uranium ran from 4% too small to 7% too large.", "The moments on uranium are the spins alone, without the orbital moment, which opposes the spin and is usually as large or larger. The real moments on uranium, and their order, may be quite different, and in many such metals they vanish.", "DFT can miss strong correlation in the 5f bands of uranium, so the real states at the Fermi level may be quite different.", "r²SCAN can give a metal moments that are too large, or that the real one lacks, and can choose the wrong order."], "values": {"is_altermagnet": false, "largest_spin_moment_within_a_sphere_μB": 1.98}, "measured": ["Measured: ordered moment 2 μB (for U)."], "structure": {"cell": {"a": 3.893, "c": 6.428}, "sites": [["U", "1a", 0, 0, 0], ["Cu", "2d", "1/3", "2/3", 0.3714], ["P", "2d", "1/3", "2/3", 0.7396]], "relaxed_in": "r²SCAN", "starting_structure": "a calculated one from the Materials Project"}, "ground_state": {"method": "r²SCAN", "program": "dft", "energy_above_hull_meV_per_atom": 0, "magnetic_order": "antiferromagnetic"}, "notes_on_the_results": {"notes": ["In the calculated order, spins are parallel out to 3.89 Å, and opposed in all of the U–U pairs at 6.43 Å and in none at 6.74 Å. The real crystal's pattern can be another.", "It isn't an altermagnet, since a translation takes one spin's atoms to the other's, which makes the two spins' bands the same at every k-point. None of the orders that were searched is one."]}}